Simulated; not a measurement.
{"property": "cleavage", "host": "Fe", "host_structure": "bcc", "plane": "(1 1 0)", "series": ["The cleavage of bcc Fe", "The cleavage of bcc crystals on (1 1 0)"], "definition": "The work of separation is the energy to part the crystal at a cut, per unit area, and so is the sum of the two new faces' energies. The rigid one moves the two sides apart with no atom relaxed, and the traction is its slope with the opening. The cut is the one with the lowest relaxed work that was found in the plane's own cell, and the lowest work also counts any wider cell that was searched. Griffith's toughness is the stress intensity at which a sharp mode-I crack on this plane releases the lowest work, by anisotropic elasticity in plane strain. It is given as a range over the directions of the crack's front. It leaves out lattice trapping and plastic flow, so a ductile metal's real toughness is far higher. The z axis is the plane's normal, so a slab's upper face is (1 1 0).", "method": "PBEsol in VASP 6.6.1 (a patched build), on 8 atoms that are 15.8 Å thick, in a cell of 2.41 × 2.41 Å at 109°, with about 12.5 Å of vacuum once they're apart. The learned potential PET-OMat ranked 1 cut of the plane's own cell, and searched the lowest for other forms, in 32 relaxations from shakes and bursts of heat. It searched 2 doubled cells and the 2×2 one likewise, for reconstructions and stepped cuts, in 271 more. PBEsol then relaxed the starts that are listed, and every value and structure here is DFT's. No atom was added or removed, and a reconstruction of a longer period would be missed. Proposed forms in which a layer peels off, or a whole dense plane of a clean face slides onto other sites, were left out, since in a metastable crystal they begin another phase. The slab's middle, with 2 of its atoms, was held as in the crystal. The rest was relaxed on 200 k-points, and the energy is on 576 k-points, with Methfessel–Paxton smearing of 0.16 eV and, where its faces differ, a dipole correction. A relaxation had that only if the slab has a gap and its two vacuum levels differ by over 1 eV. The closed cell has the same points in the plane, and its cut was opened by lengthening its third vector, with fewer points along that as it opens, which can move the curve's tail by up to 3% of the work. All values are from plane waves to 600 eV and the PAW dataset Fe_sv_GW. Stresses were corrected for the basis's Pulay stress. The runs had collinear spin, from a ferromagnetic start. r²SCAN, RPBE and r²SCAN+rVV10 repeated the key energies, and the traction at PBEsol's peak, as single points on its structures, strained to their own lattices, but for r²SCAN+rVV10, which is on r²SCAN's. The other functionals had the starting moments of PBEsol's magnetic states, and tried no others. Bader's charges are from critic2. Neighbours are listed out to 2.95 Å, or to 1.22 times the nearest one's distance if that is more, and gaps are those on the k-mesh. There is no spin–orbit coupling, zero-point motion or temperature.", "known_errors": "The main method missed its check against published measurements, most of them taken from abstracts or at second hand: Griffith's toughness was off by 64% (1.3 MPa√m) at the median of 12 measured planes of metallic crystals, and too low in 9, as plastic flow adds to the real one, and the order was right in 60% of the pairs whose measurements differ by over 30%. The plane of lowest toughness was one that is seen to cleave most readily in 36 of 47 crystals. In a sample of planes, a finer k-mesh or a thicker slab moved the work by under 1%, but by 3% where a face reconstructs deeply. Single points in a second code, our DFT code, on the same structures gave most works within 2%, and all within about 4%. With dispersion a slab still attracts its images: twice the vacuum raised such functionals' works by up to 0.013 J/m², which is 3% of a layered crystal's. A harder search of the wider cells was then added wherever a wider form competes, except in metallic elements, but such a plane may have a still lower one. The traction is that of the cut of the lowest rigid work, and on the learned potential another cut's peak is over 10% lower in 4% of planes. r²SCAN overstates ferromagnetic metals' moments, so PBEsol is the main method here.", "rigid_work_of_separation_J_per_m2": {"PBEsol": 5.89, "r2SCAN": 5.09, "RPBE": 4.41, "r2SCAN+rVV10": 5.72}, "relaxed_work_of_separation_J_per_m2": {"PBEsol": 5.88, "r2SCAN": 5.08, "RPBE": 4.41, "r2SCAN+rVV10": 5.71}, "agreement_on_the_lowest_work": "The methods span 1.47 J/m², or 28% of their mean size.", "peak_traction_GPa": {"PBEsol": 40.1, "r2SCAN": 32.9, "RPBE": 30.0, "r2SCAN+rVV10": 34.8}, "agreement_on_the_traction": "The methods span 10.1 GPa, or 29% of their mean size.", "opening_at_the_peak_PBEsol_ang": 0.6, "Griffith_toughness_PBEsol_MPa_sqrt_m": [1.3, 1.38], "stiffness_along_the_normal_PBEsol_GPa": 386, "cut": {"bonds_broken_in_the_cell": "2 Fe–Fe of 2.41 Å, 2 Fe–Fe of 2.79 Å", "outermost_atoms": "1 Fe on both faces", "gap_between_its_atomic_planes_ang": 1.97, "bonds_broken_per_nm2": 72.8, "rigid_work_per_broken_bond_PBEsol_eV": 0.5}, "perfect_crystal_PBEsol": {"space_group": "Im-3m (229)", "conventional_cell_to_which_the_indices_refer": {"a_ang": 2.788}, "atoms": [{"element": "Fe", "neighbours_ang": "8 Fe at 2.415, 6 Fe at 2.788", "bader_charge_e": 0.0, "moment_muB": 2.1}]}, "rigid_opening_PBEsol": {"columns": ["opening_ang", "energy_J_per_m2", "traction_GPa", "largest_moment_muB"], "rows": ["0 | 0.0 | 0.17 | 2.1", "0.15 | 0.178 | 21.3 | 2.19", "0.3 | 0.599 | 33.3 | 2.26", "0.45 | 1.153 | 39.0 | 2.32", "0.6 | 1.753 | 40.1 | 2.35", "0.8 | 2.534 | 37.1 | 2.39", "1.05 | 3.381 | 30.5 | 2.42", "1.4 | 4.281 | 20.8 | 2.44", "1.9 | 5.069 | 11.2 | 2.45", "2.6 | 5.592 | 4.34 | 2.45", "3.6 | 5.829 | 0.85 | 2.44", "apart | 5.886 | – | 2.43"]}, "starts_on_the_coarser_mesh_PBEsol": [{"start": "the rigid cut", "work_J_per_m2": 5.88, "ended": "as the one given"}, {"start": "a shake of the best", "work_J_per_m2": 5.88}], "relaxed_slab_PBEsol": {"work_function_eV": 4.96, "moment_muB_per_cell": 17.52, "outermost_atoms_of_either_face": [{"element": "Fe", "depth_ang": 0.0, "moved_outwards_ang": -0.01, "moved_sideways_ang": 0.0, "neighbours_ang": "6 Fe at 2.412, 4 Fe at 2.785", "bader_charge_e": -0.02, "moment_muB": 2.42}, {"element": "Fe", "depth_ang": 1.96, "moved_outwards_ang": -0.01, "moved_sideways_ang": 0.0, "neighbours_ang": "6 Fe at 2.412, 2 Fe at 2.418, 6 Fe at 2.787", "bader_charge_e": 0.01, "moment_muB": 2.17}], "structure": {"cell_ang": [[2.415, 0.0, 0.0], [-0.805, 2.276, 0.0], [0.0, 0.0, 26.3]], "atoms_ang": ["Fe 0.805 1.138 6.265", "Fe 1.610 2.276 8.228", "Fe 2.415 3.415 10.203", "Fe 3.219 4.553 12.164", "Fe 4.024 5.691 14.136", "Fe 4.829 6.829 16.097", "Fe 5.634 7.967 18.072", "Fe 6.439 9.106 20.035"]}}, "run_times": ["PBEsol relaxation of the crystal, in VASP (1 atoms): 169 s on 16 vCPUs (AMD EPYC).", "a search of cuts and their faces on the learned potential PET-OMat (8 atoms): 57 s on 16 vCPUs (AMD EPYC).", "PBEsol relaxation of a slab, in VASP (8 atoms): 517 s on 16 vCPUs (AMD EPYC).", "PBEsol relaxation of a slab, from a shake, in VASP (8 atoms): 1,498 s on 16 vCPUs (AMD EPYC).", "PBEsol single point of the closed cell, in VASP (8 atoms): 752 s on 16 vCPUs (AMD EPYC).", "PBEsol single point of a slab, in VASP, 2 runs (8 atoms): 997 to 1,040 s each on 16 vCPUs (AMD EPYC).", "PBEsol single point of a partly opened cut, in VASP, 10 runs (8 atoms): 680 to 1,278 s each on 16 vCPUs (AMD EPYC, Intel Xeon).", "r²SCAN relaxation of the crystal, in VASP (1 atoms): 167 s on 16 vCPUs (AMD EPYC).", "r²SCAN single point of the closed cell, in VASP (8 atoms): 1,653 s on 16 vCPUs (AMD EPYC).", "r²SCAN single point of a slab, in VASP, 2 runs (8 atoms): 1,716 to 2,243 s each on 16 vCPUs (AMD EPYC).", "r²SCAN single point of a partly opened cut, in VASP (8 atoms): 2,067 s on 16 vCPUs (AMD EPYC).", "RPBE relaxation of the crystal, in VASP (1 atoms): 84 s on 16 vCPUs (AMD EPYC).", "RPBE single point of the closed cell, in VASP (8 atoms): 803 s on 16 vCPUs (AMD EPYC).", "RPBE single point of a slab, in VASP, 2 runs (8 atoms): 623 to 791 s each on 16 vCPUs (AMD EPYC, Intel Xeon).", "RPBE single point of a partly opened cut, in VASP (8 atoms): 906 s on 16 vCPUs (AMD EPYC).", "r²SCAN+rVV10 single point of the closed cell, in VASP (8 atoms): 1,621 s on 16 vCPUs (AMD EPYC).", "r²SCAN+rVV10 single point of a slab, in VASP, 2 runs (8 atoms): 1,558 to 2,201 s each on 16 vCPUs (AMD EPYC, Intel Xeon).", "r²SCAN+rVV10 single point of a partly opened cut, in VASP (8 atoms): 3,084 s on 16 vCPUs (AMD EPYC).", "a search of faces in a wider cell on the learned potential PET-OMat, 3 runs (16 to 32 atoms): 76 to 255 s each on 16 vCPUs (AMD EPYC, Intel Xeon).", "PBEsol phonons and stiffness of the unstrained crystal, in VASP (32 atoms): 4,763 s on 32 vCPUs (AMD EPYC)."]}